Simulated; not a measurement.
{"formula": "Y2MoTiO7", "space_group": "I4_1/a", "property": "random alloy", "of": {"alloy": "Y2(Mo1-xTix)2O7", "x": 0.5}, "method": {"name": "r²SCAN+U (U = 2.7 eV on Mo and 1.4 eV on Ti) on a special quasirandom cell of 88 atoms, at 0 K and without the entropy of mixing; the gap is HSE06's without spin–orbit coupling, from that cell's highest filled level to its lowest empty one", "program": "The DFT code, and icet 4.0 for the arrangement", "known_error": "In our one test on a magnet of a 4d or 5d metal HSE06's gap was about 2 eV wider than the measured one, and in 44 magnetic insulators of 3d metals it missed by 0.7 eV on average."}, "notes": ["The gap is that of one small arrangement, whose outermost levels may lie on a few atoms, so it can differ in a larger cell.", "r²SCAN+U can choose the wrong magnetic order for an end member, or give one to a crystal that really has none.", "The distances are means over each shared site's 6 nearest atoms.", "The formation energy is relative to hcp Y (ferromagnetic in r²SCAN, unlike the real metal; the moments lower that metal by about 40 meV per Y atom), Mo's fitted energy, Ti's fitted energy and O₂'s fitted energy."], "values": {"band_gap_eV": 1.45, "mixing_energy_meV_per_atom": 5.9, "interaction_parameter_eV_per_shared_site": 0.13, "formation_energy_eV_per_atom": -3.313, "net_spin_moment_μB_per_atom": 0.18, "mean_sizes_of_spin_moments_in_atomic_spheres_μB": {"Mo": 1.11}, "density_g_per_cm3": 5.42, "volume_Å3_per_atom": 12.07, "volume_above_vegards_law_percent": 0.1, "mean_nearest_neighbour_distances_Å": {"Mo–O": 2.03, "Ti–O": 1.97}}, "structure": {"origin_choice": 2, "cell": {"a": 7.215, "c": 10.202}, "sites": [["Y", "8c", 0, 0, 0], [{"Mo": 0.5, "Ti": 0.5}, "8d", 0, 0, 0.5], ["O", "4a", 0, 0.25, 0.125], ["O", "8e", 0, 0.25, 0.4155], ["O", "16f", 0.2084, 0.0406, 0.6266]], "relaxed_in": "r²SCAN+U", "starting_structure": "one between the relaxed Y2Mo2O7 and Y2Ti2O7, both begun in the structure of Y2Mo2O7, which is a measured one from the Crystallography Open Database"}, "ground_state": {"method": "r²SCAN+U", "program": "dft", "energy_above_hull_meV_per_atom": 6}, "notes_on_the_results": {"notes": ["The cell's spins were started in the ferromagnetic order that was found for Y2Mo2O7, with its ions' orbitals filled as in the end members. No other start was tried, so a lower state may exist, and a real alloy's spins may be disordered. The mixing energy is taken from each end member's own lowest state, which for Y2Ti2O7 has no moments.", "The structure is the supercell's average, in Y2Mo2O7's symmetry, and the atoms lie up to 0.14 Å from its sites. A learned potential took the relaxation's first steps, and DFT finished it."]}, "run_times": {"this_property": ["r²SCAN+U single point (22 atoms, 4×4×4 k-mesh, spin-polarised): 73 s on 4 vCPUs (AMD EPYC 7571).", "r²SCAN+U search for the lowest filling of the orbitals, 3 runs (22 atoms, 2×2×2 k-mesh, spin-polarised, light settings): 8 s to 5.0 min each on 4 vCPUs, summing to 6.7 min.", "r²SCAN+U single point, 16 runs: from 9 s (22 atoms, 4×4×4 k-mesh, light settings) to 3.3 min (44 atoms, 32 k-points, spin-polarised, light settings) on 4 vCPUs, summing to 13 min.", "r²SCAN+U single point (44 atoms, 32 k-points, spin-polarised, light settings): 63 s on 16 vCPUs (Intel Xeon).", "r²SCAN+U relaxation, 2 runs (spin-polarised): 20 s (22 atoms, 4×4×4 k-mesh, 5 steps) and 5.1 min (44 atoms, 24 k-points, 9 steps) on 4 vCPUs (AMD EPYC).", "r²SCAN+U relaxation, 6 runs (spin-polarised): from 4 s (22 atoms, 5×5×5 k-mesh, 2 steps) to 11 s (44 atoms, 108 k-points, 2 steps) on one H100 GPU, summing to 40 s.", "r²SCAN+U relaxation (22 atoms, 4×4×4 k-mesh, spin-polarised, 8 steps): 20 s on 16 vCPUs (Intel Xeon 6975P-C).", "r²SCAN+U single point with band energies (22 atoms, 6×6×6 k-mesh, bands at 82 k-points, spin-polarised): 25 s on 16 vCPUs (AMD EPYC).", "r²SCAN+U single point with band energies (22 atoms, 6×6×6 k-mesh, bands at 29 k-points, spin-polarised): 4 s on one H100 GPU.", "The learned potential PET-MAD, first guess at the structure, which DFT may not use (22 atoms): 12 s on 4 vCPUs (AMD EPYC).", "r²SCAN+U single point, 2 runs (22 atoms, spin-polarised): 16 s (3×3×3 k-mesh) and 24 s (4×4×4 k-mesh) on 4 vCPUs (AMD EPYC).", "r²SCAN+U single point (88 atoms, 45 k-points, spin-polarised): 7.2 min on 16 vCPUs (AMD EPYC).", "r²SCAN+U relaxation, 3 runs: from 9 s (22 atoms, 4×4×4 k-mesh, 5 steps) to 9.2 min (88 atoms, 3×3×3 k-mesh, spin-polarised, 7 steps) on 16 vCPUs (AMD EPYC), summing to 9.5 min.", "r²SCAN+U relaxation (22 atoms, 3×3×3 k-mesh, 5 steps): 16 s on 4 vCPUs (AMD EPYC).", "r²SCAN+U single point with band energies, 4 runs: from 8 s (22 atoms, 144 k-points, bands at 11 k-points) to 9.1 min (88 atoms, 45 k-points, bands at 37 k-points, spin-polarised) on 16 vCPUs (AMD EPYC), summing to 17 min.", "The learned potential PET-OMat, relaxations of the shaken end members, with the choice of their supercell (88 atoms): 1.9 min on 4 vCPUs (AMD EPYC).", "icet and the learned potential PET-OMat, search for a special quasirandom structure, and its relaxation to start DFT from (88 atoms): 1.7 min on 4 vCPUs (AMD EPYC).", "HSE06 single point with band energies, 2 runs (88 atoms, 8 k-points, bands at 1 k-point, spin-polarised): 4.3 to 4.5 min each on 32 vCPUs (AMD EPYC).", "PBEsol+U single point, 2 runs (88 atoms, 4 k-points, spin-polarised): 23 to 28 s each on 16 vCPUs (AMD EPYC).", "PBEsol+U search for the lowest filling of the orbitals (88 atoms, 4 k-points, spin-polarised, light settings): 23 min on 16 vCPUs (AMD EPYC).", "Together these used 23 vCPU-hours and 44 s of an H100.", "Its runs, timed or not, include those on its pure end members."]}}